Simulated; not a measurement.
{"subject": "Diffusion of one Ru adatom on Cu(111) with Pb in a quarter of its top layer", "series": ["Adatoms on Cu(111) with Pb in a quarter of its top layer, in which the adatom changes", "Ru adatoms on Cu(111), with a solute in a quarter of its top layer, in which the solute changes"], "substrate": "The cell has Cu₆₀Pb₄ and one adatom, in 10.07 × 10.07 Å at 60°, and is 21.7 Å high. It was cut from the fcc crystal (a = 3.561 Å in r²SCAN+rVV10), with close-packed rows along x, and its lowest 32 atoms are held. The added element's arrangement is a chosen model, p(2×2), and wasn't compared with others, such as mixed, clustered or misfitted ones. The clean slab was relaxed in each semilocal method, also from one random shake, which found nothing lower by over 0.02 eV. No other reconstruction was tried, whatever the real face does.", "method": {"r²SCAN+rVV10": "Plane-wave PAW in the DFT code, with a cutoff of 450 eV (the middle of a smooth one), 3 × 3 k-points centred on Γ, Gaussian smearing of 0.15 eV extrapolated to zero, and a dipole correction. Spin is collinear, with a free moment. Each site and saddle is converged to 0.03 eV/Å on DFT's own forces, and each saddle's DFT curvature along its path is negative or nearly zero, unless a doubt says otherwise. Forces had an SCF tolerance of 1e-6 eV an atom, which is looser than the default. Each energy had the default, and the program's search for lower electronic states.", "PBEsol": "Converged in the same way at its own lattice constant (+0.1%), with a cutoff of 420 eV. Its points began at r²SCAN+rVV10's, and it had no search of its own for other sites or paths.", "RPBE": "Converged in the same way at its own lattice constant (+3.2%), with a cutoff of 420 eV. Its points began at r²SCAN+rVV10's, and it had no search of its own for other sites or paths.", "search": "The learned potential PET-MAD-S v1.6.0, corrected to this case's 44 r²SCAN+rVV10 points, proposed the structures. From 10 unlike places it found 2 sites and traced 1 path between sites, and 5 exchanges with one surface atom, of which DFT followed the lowest if it came within about 0.6 eV of the hops. Every energy here is DFT's, but which sites a saddle joins, and the stability of each point in other directions, rest on that corrected potential.", "left_out": "The energies have no zero-point or thermal part, and no spin–orbit coupling. The cell is neutral, and the surface has no defects but those named."}, "known_errors": ["No measurement on a strained, capped, alloyed or partly covered metal was compared. Against 87 measured barriers on flat faces, mostly of metals, r²SCAN+rVV10's median error is 26% (0.08 eV), more often too high than too low, which misses our mark of 20%. Between cases that share an adatom or a substrate and differ by over 0.1 eV, it has the right order in 169 of 186 pairs, with a mean error of 47% of the mean difference. The measurements have errors too, and those of different laboratories sometimes differ severalfold. On the 67 that all three have, the median errors are 25% in r²SCAN+rVV10, 26% in PBEsol and 19% in RPBE.", "Against 26 measured adsorption energies of metal atoms, nearly all on metals, r²SCAN+rVV10's median error is 26% (0.53 eV; always guessing the measured median gives 15%), and it binds too strongly in 21. That misses our mark of 10%.", "A harder search from other starts, begun on another potential, was made for 24 random cases of this sort. It changed none of 31 barriers by over 0.03 eV, and 2 more had a value in only one of the searches. Rearranged structures are only met by chance, and it met one over 0.1 eV below the usual search's lowest in 1 of those cases. In one its lowest site was 1.6 eV (20%) higher.", "In 15 random cases on flat metals, two more layers with a finer k-mesh and more vacuum changed barriers by a mean of 0.01 eV (2% of their mean size) and at most 0.03 eV, and adsorption energies by a mean of 0.04 eV (1% or less of their mean size) and at most 0.14 eV. In 1 case the larger cell gave no barrier. In one more the two cells' lowest sites were unlike structures, 2.8 eV apart.", "In 11 random cases on flat metals, a wider cell changed barriers by a mean of 0.01 eV (3% of their mean size) and at most 0.07 eV, and adsorption energies by a mean of 0.04 eV (1% of their mean size) and at most 0.11 eV. In one more the two cells' lowest sites were unlike structures, 1.1 eV apart."], "meanings": "An adsorption energy is from the clean slab and the free atom, and is negative where the atom binds. A barrier for hopping is the highest saddle on the lowest route that was found from the adatom's lowest site to a copy of it, less that site's energy. A structure counts as rearranged, and not as a site, if an atom of the slab has left its place, or if the adatom lies over 2 Å below where it would touch the slab from above (by covalent radii). In an exchange the adatom takes a surface atom's place, and that atom becomes the adatom. Its barrier also counts from the lowest site.", "doubts": ["Some of these results are doubtful; see the notes after them."], "energies_eV": {"barrier for hopping, in the easiest direction": {"r²SCAN+rVV10": 0.738, "PBEsol": 0.881, "RPBE": 0.781}, "barrier for exchange with a surface atom": {"r²SCAN+rVV10": 1.15, "PBEsol": 1.197, "RPBE": 1.002}, "adsorption energy": {"r²SCAN+rVV10": -4.062, "PBEsol": -4.991, "RPBE": -3.585}, "adsorption energy in the rearranged structure": {"r²SCAN+rVV10": -5.353}}, "agreement_between_methods": ["The barrier for hopping spans 0.143 eV among these 3 methods, or 18% of their mean size.", "The adsorption energy spans 1.406 eV among these 3 methods, or 33% of their mean size.", "Of the easiest hop and exchange, the easiest hop is lower in r²SCAN+rVV10, PBEsol and RPBE.", "They agree on the sign of each energy that more than one of them gives."], "rates_per_second": {"about": "At 25, 100, 250 and 400 °C, for crossing one copy of that saddle from the site that its barrier counts from, by transition-state theory with no tunnelling or recrossing. Every method takes r²SCAN+rVV10's prefactors, which treat the adatom alone, on a held slab, as a quantum harmonic oscillator. The prefactors haven't been checked against measurements, and an error of 0.1 eV in a barrier changes a rate 49-fold at 25 °C and 5.6-fold at 400 °C.", "hopping, in the easiest direction": {"prefactor": "2.7e12, 2.7e12, 2.7e12, 2.7e12 (from vibrations of 3.3, 3.3 and 5.0 THz at the site, and 4.0 and 5.0 THz across the saddle)", "r²SCAN+rVV10": "9.1e-1, 2.9e2, 2.1e5, 8.1e6", "PBEsol": "3.5e-3, 3.4e0, 8.8e3, 6.9e5", "RPBE": "1.7e-1, 7.7e1, 8.1e4, 3.9e6", "fastest_over_slowest": "2.6e2, 85, 24, 12"}, "exchange with a surface atom": {"prefactor": "2.7e12, 2.7e12, 2.7e12, 2.7e12 (assumed to be that for hopping in the easiest direction, so these rates may be tenfold off or more)", "r²SCAN+rVV10": "9.9e-8, 8.0e-4, 2.3e1, 6.7e3", "PBEsol": "1.6e-8, 1.9e-4, 8.0e0, 3.0e3", "RPBE": "3.1e-5, 8.0e-2, 6.0e2, 8.5e4", "fastest_over_slowest": "2.0e3, 4.3e2, 76, 29"}}, "routes_in_r²SCAN+rVV10": {"barrier for hopping, in the easiest direction": "Routes of this height span the whole plane. On the corrected potential one of them has 2 moves, of 2.9 and 2.9 Å, and advances by (-2.5, -4.4) Å.", "barrier for exchange with a surface atom": "On the corrected potential the Cu atom that is pushed out ends 3.2 Å from where the adatom was."}, "sites_and_saddles_in_r²SCAN+rVV10": {"lowest site": {"place": "an fcc hollow (above no atom of the second layer)", "nearest_neighbours_A": "3 Cu at 2.47, 3 Pb at 2.92", "height_over_the_clean_slab's_outermost_atom_A": 0.87, "most_displaced_atom_of_the_slab": "Pb, by 0.24 Å", "adatom's_Bader_charge_e": -0.15, "adatom's_Hirshfeld_moment_muB": 1.71, "cell's_moment_muB": 1.52, "change_in_the_work_function_eV": -0.21, "atoms_around_the_adatom_A": "Ru 0.00 0.00 0.00; Cu 1.30 -0.75 -1.96; Cu 0.00 1.51 -1.96; Cu -1.30 -0.75 -1.96; Pb 2.46 1.42 -0.64; Pb -2.46 1.42 -0.64; Pb 0.00 -2.84 -0.64; Cu 1.28 0.74 -3.91; Cu -1.28 0.74 -3.91; Cu 0.00 -1.48 -3.91"}, "saddle of the hop": {"energy_over_the_lowest_site_eV": 0.738, "place": "the site atop an atom", "nearest_neighbours_A": "1 Cu at 2.31, 2 Pb at 2.72", "height_over_the_clean_slab's_outermost_atom_A": 0.99, "most_displaced_atom_of_the_slab": "Cu, by 0.30 Å", "adatom's_Bader_charge_e": -0.07, "adatom's_Hirshfeld_moment_muB": 1.96, "cell's_moment_muB": 2.23, "change_in_the_work_function_eV": -0.2, "adatom's_rough_share_of_the_motion_along_the_path": 0.93, "atoms_around_the_adatom_A": "Ru 0.00 0.00 0.00; Cu -0.01 -0.01 -2.31; Pb 2.62 0.01 -0.72; Pb -2.63 0.01 -0.72; Cu 1.26 -2.09 -1.91; Cu 1.24 2.10 -1.92; Cu -1.28 -2.10 -1.92; Cu -1.26 2.11 -1.92"}, "saddle of the exchange": {"energy_over_the_lowest_site_eV": 1.15, "nearest_neighbours_A": "2 Cu at 2.42, 1 Cu at 2.45, 1 Pb at 2.90, 2 Pb at 2.96", "height_over_the_clean_slab's_outermost_atom_A": 0.83, "most_displaced_atom_of_the_slab": "Cu, by 1.54 Å, with its neighbours 2 Cu at 2.34, 1 Ru at 2.45, 2 Pb at 2.66 Å", "adatom's_Bader_charge_e": -0.13, "adatom's_Hirshfeld_moment_muB": 1.83, "cell's_moment_muB": 1.74, "change_in_the_work_function_eV": -0.13, "adatom's_rough_share_of_the_motion_along_the_path": 0.08, "atoms_around_the_adatom_A": "Ru 0.00 0.00 0.00; Cu 1.23 -0.78 -1.94; Cu -0.06 1.46 -1.94; Cu -2.07 -1.20 -0.55; Pb 2.45 1.41 -0.64; Pb -2.51 1.42 -0.65; Pb -0.02 -2.89 -0.65; Cu -1.36 0.66 -3.82; Cu -0.11 -1.51 -3.83; Cu 1.19 0.69 -3.88; Cu 3.69 -0.75 -1.85; Cu 1.20 3.57 -1.86"}, "end of the exchange": {"place": "in the place of the atom that it pushed out", "nearest_neighbours_A": "1 Cu at 2.49, 1 Cu at 2.53, 2 Cu at 2.55, 1 Cu at 2.56, 1 Cu at 2.57, 2 Cu at 2.59, 2 Pb at 2.72", "height_over_the_clean_slab's_outermost_atom_A": -0.94, "most_displaced_atom_of_the_slab": "Cu, by 2.56 Å, with its neighbours 2 Cu at 2.39, 1 Ru at 2.49, 1 Pb at 2.78 Å", "adatom's_Bader_charge_e": -0.33, "adatom's_Hirshfeld_moment_muB": 0.0, "change_in_the_work_function_eV": -0.15, "atoms_around_the_adatom_A": "Ru 0.00 0.00 0.00; Cu -1.45 -0.84 1.84; Cu -1.23 -0.71 -2.09; Cu 2.55 0.00 -0.07; Cu 1.28 2.21 -0.07; Cu 0.02 1.48 -2.09; Cu 1.29 -0.73 -2.09; Cu -1.30 -2.24 -0.10; Cu -2.59 0.00 -0.09; Pb 1.28 -2.15 1.05; Pb -1.23 2.18 1.06; Cu -2.47 1.47 -2.07; Cu 0.04 -2.88 -2.07; Cu 2.55 1.47 -2.07"}, "other site 1": {"energy_over_the_lowest_site_eV": 0.073, "place": "an hcp hollow (above an atom of the second layer)", "nearest_neighbours_A": "3 Cu at 2.48, 3 Pb at 2.92", "height_over_the_clean_slab's_outermost_atom_A": 0.9, "most_displaced_atom_of_the_slab": "Pb, by 0.25 Å", "adatom's_Bader_charge_e": -0.14, "adatom's_Hirshfeld_moment_muB": 1.76, "cell's_moment_muB": 1.6, "change_in_the_work_function_eV": -0.21, "atoms_around_the_adatom_A": "Ru 0.00 0.00 0.00; Cu 1.30 0.75 -1.98; Cu -1.30 0.75 -1.98; Cu 0.00 -1.50 -1.98; Pb -2.46 -1.42 -0.66; Pb 2.46 -1.42 -0.66; Pb 0.00 2.84 -0.66; Cu 0.00 0.00 -3.96"}, "rearranged structure": {"energy_over_the_lowest_site_eV": -1.291, "nearest_neighbours_A": "2 Cu at 2.49, 1 Cu at 2.50, 4 Cu at 2.51, 2 Cu at 2.55, 1 Pb at 2.57", "height_over_the_clean_slab's_outermost_atom_A": -1.05, "most_displaced_atom_of_the_slab": "Pb, by 1.64 Å, with its neighbours 1 Ru at 2.57, 1 Cu at 2.85, 1 Cu at 2.86 Å", "adatom's_Bader_charge_e": -0.4, "adatom's_Hirshfeld_moment_muB": 0.0, "change_in_the_work_function_eV": -0.1, "atoms_around_the_adatom_A": "Ru 0.00 0.00 0.00; Cu 1.23 2.17 0.08; Cu 2.49 -0.02 0.08; Cu -1.27 2.16 0.11; Cu 1.24 -2.18 0.11; Cu -0.02 1.48 -2.02; Cu 1.27 -0.76 -2.02; Cu -1.30 -0.75 -2.02; Cu -2.54 -0.02 0.08; Cu -1.29 -2.20 0.08; Pb -0.88 -0.53 2.35; Cu 2.50 1.44 -1.96; Cu -2.54 1.45 -1.96; Cu -0.02 -2.92 -1.96"}}, "clean_surface": {"work_function_eV": {"r²SCAN+rVV10": 4.14, "PBEsol": 4.09, "RPBE": 3.82}}, "free_atom": {"moment_muB": {"r²SCAN+rVV10": 4.0, "PBEsol": 4.0, "RPBE": 4.0}}, "notes_on_the_results": {"doubts": ["The search met a structure in which the atom has gone beneath the surface, or displaced or reacted with its atoms, and which is 1.29 eV lower in r²SCAN+rVV10. So any barriers are those of a metastable adatom, and the barrier to that structure, which wasn't calculated, may be lower.", "The methods give the adatom unlike spins at its lowest site, with 1.7 μB in r²SCAN+rVV10, 0.0 μB in PBEsol and 0.0 μB in RPBE."]}, "run_times": ["r²SCAN+rVV10 relaxation of a bulk metal in the DFT code (1 atoms): 8 s on 8 vCPUs (AMD EPYC).", "r²SCAN+rVV10 relaxation of a clean slab (64 atoms): 339 s on 16 vCPUs (AMD EPYC).", "search for sites and paths on the learned potential PET-MAD-S v1.6.0 (65 atoms): 367 s on 8 vCPUs (AMD EPYC).", "r²SCAN+rVV10 single points that steer the search in the DFT code, 7 runs (65 atoms): 126 to 409 s each on 16 vCPUs (AMD EPYC, Intel Xeon, Intel Xeon 6975P-C).", "search for sites and paths on the learned potential PET-MAD-S v1.6.0, corrected to the DFT points so far, 5 runs (65 atoms): 291 to 481 s each on 8 vCPUs (AMD EPYC, Intel Xeon).", "r²SCAN+rVV10 points that settle a minimum, and its search for lower states, in the DFT code, 4 runs (65 atoms): 324 to 1,080 s each on 16 vCPUs (AMD EPYC, Intel Xeon, Intel Xeon 6975P-C).", "r²SCAN+rVV10 points that settle a saddle, and its search for lower states, in the DFT code, 7 runs (65 atoms): 361 to 961 s each on 16 vCPUs (AMD EPYC, Intel Xeon, Intel Xeon 6975P-C).", "r²SCAN+rVV10 single point of a clean slab, with the search for lower states, in the DFT code (64 atoms): 414 s on 16 vCPUs (AMD EPYC).", "r²SCAN+rVV10 states of a free atom in the DFT code (1 atoms): 40 s on 8 vCPUs (AMD EPYC).", "r²SCAN+rVV10 single points for the adatom's vibrations in the DFT code, 2 runs (65 atoms): 690 to 1,248 s each on 16 vCPUs (Intel Xeon, Intel Xeon 6975P-C).", "PBEsol relaxation of a bulk metal in the DFT code (1 atoms): 7 s on 8 vCPUs (AMD EPYC).", "PBEsol relaxation of a clean slab, 2 runs (64 atoms): 18 to 357 s each on 16 vCPUs (AMD EPYC, Intel Xeon).", "PBEsol single point of a clean slab, with the search for lower states, in the DFT code (64 atoms): 309 s on 16 vCPUs (Intel Xeon).", "PBEsol states of a free atom in the DFT code (1 atoms): 14 s on 8 vCPUs (AMD EPYC).", "PBEsol points that settle a minimum, and its search for lower states, in the DFT code, 2 runs (65 atoms): 372 to 409 s each on 16 vCPUs (AMD EPYC).", "PBEsol points that settle a saddle, and its search for lower states, in the DFT code, 2 runs (65 atoms): 270 to 990 s each on 16 vCPUs (AMD EPYC, Intel Xeon).", "RPBE relaxation of a bulk metal in the DFT code (1 atoms): 6 s on 8 vCPUs (AMD EPYC).", "RPBE relaxation of a clean slab, 2 runs (64 atoms): 18 to 166 s each on 16 vCPUs (AMD EPYC).", "RPBE single point of a clean slab, with the search for lower states, in the DFT code (64 atoms): 341 s on 16 vCPUs (Intel Xeon).", "RPBE states of a free atom in the DFT code (1 atoms): 16 s on 8 vCPUs (AMD EPYC).", "RPBE points that settle a minimum, and its search for lower states, in the DFT code, 2 runs (65 atoms): 458 to 606 s each on 16 vCPUs (AMD EPYC).", "RPBE points that settle a saddle, and its search for lower states, in the DFT code, 2 runs (65 atoms): 279 to 536 s each on 16 vCPUs (AMD EPYC).", "PBEsol points that settle a saddle, and its search for lower states, in the DFT code (65 atoms): 44 s on one H100.", "RPBE points that settle a saddle, and its search for lower states, in the DFT code (65 atoms): 32 s on one H100."]}